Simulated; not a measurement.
{"formula": "ZnGa2O4", "space_group": "Imma", "property": "large polarons", "method": {"name": "r²SCAN, by Fröhlich's model and Feynman's solution of it, from the band masses, the Born charges and the vibrations at Γ", "program": "dft", "known_error": "In our tests on six simple semiconductors and halides, the electrons' coupling lay within 20% of the value that follows from measurements in five (listed by Devreese, arXiv:cond-mat/0004497) and was half of it in CuCl (whose measured phonon we took from memory), and holes, edges of d or f bands and compounds of Pb, Bi or Po weren't tested."}, "notes": ["Masses are in electron masses, at the polar phonons' energy from each band edge, and α is the Fröhlich coupling. The model leaves out short-range forces, which can trap a carrier whatever its α.", "The remaining notes are on the crystal's structure and ground state.", "The gap of an oxide of Zn, Cd, In or tetravalent Sn in r²SCAN is often half the real one."], "caution": "Some of these results are doubtful; see the notes after them.", "values": {"electron_frohlich_coupling": 1.1, "electron_polaron_binding_meV": 85, "electron_polaron_mass_m_e": 0.31, "hole_frohlich_coupling": 3.94, "hole_polaron_binding_meV": 318, "hole_polaron_mass_m_e": null, "mean_longitudinal_polar_phonon_meV": 76}, "structure": {"cell": {"a": 5.811, "b": 5.934, "c": 8.328}, "sites": [["Zn", "4c", 0.25, 0.25, 0.25], ["Ga", "4a", 0, 0, 0], ["Ga", "4e", 0, 0.25, 0.6347], ["O", "8h", 0, 0.005, 0.2354], ["O", "8i", 0.2352, 0.25, 0.9979]], "relaxed_in": "r²SCAN", "starting_structure": "a guess, made by putting other elements into another crystal's structure, and relaxing or resizing it with learned potentials"}, "ground_state": {"method": "r²SCAN", "program": "dft", "energy_above_hull_meV_per_atom": 57, "magnetic_order": "none"}, "notes_on_the_results": {"notes": ["ε∞ is 4.01 and ε₀ is 11.4, and 1/ε∞ − 1/ε₀, as a mean over directions, is 0.162. The longitudinal polar modes that screen most lie between 58 and 89 meV.", "Electrons, at Γ: the conductivity mass is 0.26, and α uses ⟨√m⟩² = 0.26. Summed over the polar modes, α is 1.10, and with a mean phonon of 76 meV the length √(ħ/2mω) is 14.0 Å. The polaron is bound by 84.9 meV, and its mass is 0.31.", "Holes, at Γ: the conductivity mass is 1.8, and α uses ⟨√m⟩² = 3.3. Summed over the polar modes, α is 3.94, and with a mean phonon of 76 meV the length √(ħ/2mω) is 3.9 Å. The polaron is bound by 318 meV, and its mass is 15. With the band's anisotropy, the coupling is taken to add to the polaron's mass as α = 6.27 would in a round band. By direction and band, the masses run from about 0.70 to 29 or more, so one mass stands for them only roughly. The polaron's mass counts as no value, since at so strong a coupling it rises steeply with any error in α, and the carrier may trap itself.", "The remaining notes are on the crystal's structure and ground state.", "The crystal lies 57 meV per atom above another structure of this formula, one from the Materials Project in space group Fd-3m."]}, "run_times": {"this_property": ["r²SCAN DFPT Γ-point phonons, permittivity and Born charges with their ground state (14 atoms, 5×5×5 k-mesh, further k-points of its own for the field's response): 43 s on 16 vCPUs (AMD EPYC).", "r²SCAN single point with band energies (14 atoms, 4×4×4 k-mesh, bands at 56 k-points): 12 s on 4 vCPUs (AMD EPYC).", "Together these used 12 vCPU-minutes."]}}